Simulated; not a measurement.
{"fragment": "Ni(CH2CHCH2)2", "formula": "NiC6H10", "face": "NiSi(111)", "about": "Part of a network of reactions for the thermal atomic layer deposition of NiSi on itself. The slab was cut from the crystal at rev-vdW-DF2's lattice (a = 5.156, b = 3.364, c = 5.600 Å), and is 8.2 Å thick, with its lowest 57% of atoms held and Ni and Si outermost. In rev-vdW-DF2 it had the lowest surface energy, by only 1 to 3%, of 39 endings of 9 low-index faces that aren't polar, each in its smallest cell, at chemical potentials midway between those of the film's equilibria with its two neighbouring solids. In rev-vdW-DF2's tests of this slab with Cl, CO and an adatom, a finer k-mesh than the energies' moved an energy of adsorption by up to 0.01 eV (0.8%), a wider cell (where the site was the same) by 0.009 eV (0.7%), and more held layers by 0.03 eV (2.3%), where the percentages are of those energies' mean size.", "method": "Plane-wave PAW DFT. rev-vdW-DF2 made the structures and vibrations, from starts that learned potentials proposed, and r²SCAN+rVV10, optB88-vdW and RPBE are single points on those structures. optB88-vdW is close kin to rev-vdW-DF2, so their agreement shows little, and RPBE has no dispersion, so it binds large fragments too weakly. A star marks what is adsorbed. Each fragment is alone in its cell on a clean face, where a film that grows is crowded and rough. Energies are electronic, with no zero-point energy unless they say so. The slab is Ni42Si48, with its lowest 51 atoms held, in a cell of 1.16 nm² by 25 Å, with a dipole correction. Its k-mesh is 2×2 shifted for structures and 3×3 shifted for energies, which are extrapolated from a Gaussian smearing of 0.2 eV. Each energy had a search for lower electronic states. rev-vdW-DF2's also tested for a magnet, and the other methods have spin only where it found one. Free molecules and solids were relaxed in rev-vdW-DF2 too, in cells and meshes of their own, and each method has one cutoff for them and the slab. Atoms count as bonded within 1.22 times the sum of their covalent radii plus 0.1 Å, and hollows of different stacking aren't told apart. Wavenumbers are with the slab held still, so by the reduced mass the stretch of a bond to one of its atoms is too low, by up to about half where that atom is much the lighter.", "search": "The learned potential PET-MAD relaxed 112 starts, which were made by bringing the free molecule down onto the face, and as that could put its centre on the slab, 72 more that were docked. It then tried 96 changes to the lowest. Another learned potential relaxed 144 more starts. DFT relaxed 5 of the proposed structures.", "known_errors": ["Against 9 binding energies of H, O and small molecules on Ru, Rh and Ir, derived from measurements, the mean absolute error was 0.33 eV (29% of the mean size) in rev-vdW-DF2, 0.49 (43%) in r²SCAN+rVV10, 0.33 (29%) in optB88-vdW and 0.29 (25%) in RPBE. In rev-vdW-DF2, all of them were too strong. RPBE's error is mostly that of NH₃ and two alkanes, which it binds too weakly or not at all. In rev-vdW-DF2, 7 differences between them of over 0.2 eV (0.61 on average) were 25% off, and 100% had the right sign. So rev-vdW-DF2 missed our pass mark (0.2 eV and 25%, with differences under 50% off and 85% right in sign). Trends between faces are barely tested. No measured case had a halogen, a precursor or a large ligand, or was on Mo or a compound.", "In all 26 whole reactions that were checked against tabulated enthalpies (of metal halides, carbonyls and RuO₄), all four methods put the way from the gaseous precursor to the film too far uphill, by a mean 1.6 to 1.9 eV a molecule (47% to 57% of the mean size). Their spread doesn't show this error, and how it's shared among the steps is unknown.", "A random 75 early fragments were searched again, about three times as hard and from another seed. In rev-vdW-DF2 that found a state over 0.1 eV lower (3% of a mean formation energy) in 6 of them, by at most 0.8 eV. The larger ones among them had had about 50 to 65 starts on PET-MAD, where later ones have 112."], "first_starts_that_became_something_else_on_PET-MAD": {"Ni(CH2CHCH2)* + CH2CHCH2*": 2}, "adsorption_energy_eV": {"reaction": "Ni(CH2CHCH2)2(g) → Ni(CH2CHCH2)2*", "rev-vdW-DF2": -3.2, "r²SCAN+rVV10": -3.56, "optB88-vdW": -3.25, "RPBE": -1.78, "range": "1.78 eV, 60% of their mean size (0.36 eV without RPBE)", "signs": "agree"}, "formation_energy_eV": {"reaction": "Ni(solid) + 6 CH4(g) → Ni(CH2CHCH2)2* + 7 H2(g)", "rev-vdW-DF2": 4.11, "r²SCAN+rVV10": 4.51, "optB88-vdW": 4.02, "RPBE": 5.97, "range": "1.95 eV, 42% of their mean size (0.49 eV without RPBE)", "signs": "agree"}, "desorption": {"about": "Whole, by detailed balance with an ideal gas, assuming that every collision sticks with no barrier, on 15 sites a nm². It may react sooner. The adsorbate's atoms vibrate harmonically on a rigid slab, with imaginary modes and those under 50 cm⁻¹ raised to that, which understates the entropy of what is loosely bound.", "°C": [200, 300, 400], "rev-vdW-DF2_zero_point_change_on_adsorbing_eV": 0.03, "free_energy_of_adsorption_at_10_Pa_eV": {"rev-vdW-DF2": [-1.78, -1.49, -1.21], "r²SCAN+rVV10": [-2.13, -1.85, -1.56], "optB88-vdW": [-1.82, -1.54, -1.25], "RPBE": [-0.36, -0.07, 0.21]}, "log10_rate_constant_per_s": {"rev-vdW-DF2": [-15.1, -9.3, -5.3], "r²SCAN+rVV10": [-18.9, -12.5, -7.9], "optB88-vdW": [-15.6, -9.7, -5.6], "RPBE": [0.0, 3.2, 5.3], "range": [18.9, 15.7, 13.2], "range_without_RPBE": [3.8, 3.2, 2.6]}}, "in_rev-vdW-DF2": {"bonded": "Ni to 2 Ni and 1 Si; C to 1 Si (×2)", "bonds_to_the_slab_Å": {"Ni1–Si(s)": [2.33], "Ni1–Ni(s)": [2.44, 2.6], "C2–Si(s)": [1.92], "C15–Si(s)": [1.91]}, "own_bonds_Å": {"Ni1–C5": 2.24, "C2–C5": 1.5, "Ni1–C7": 2.12, "C5–C7": 1.38, "Ni1–C10": 2.04, "Ni1–C13": 2.19, "C10–C13": 1.39, "C13–C15": 1.51}, "bader_charge_e": -1.17, "bader_charges_e": {"Ni1": 0.23, "C2": -0.62, "C5": -0.06, "C7": -0.12, "C10": -0.12, "C13": -0.09, "C15": -0.62}, "work_function_eV": {"clean": 4.92, "with_it": 4.08}, "d_band_centre_of_the_bonded_atoms_when_clean_eV": -1.96, "largest_move_of_a_slab_atom_Å": 0.12, "wavenumbers_cm-1": "56 89 107 137 150 160 179 209 227 281 299 352 369 390 401 545 586 635 676 698 716 870 872 884 900 915 931 1007 1030 1081 1110 1158 1178 1241 1251 1355 1372 1379 1381 1487 1521 2904 2910 2952 2958 3009 3020 3026 3042 3092 3107", "poses_and_their_eV_above_it_on_the_structures_mesh": [["Ni to 2 Ni and 1 Si; C to 1 Si (×2)", 0.0], ["Ni to 2 Ni and 1 Si; C to 1 Si (×2)", 0.11], ["Ni to 3 Si; C to 1 Si (×2)", 0.51], ["Ni to 2 Ni and 3 Si; C to 1 Ni (×2); C to 1 Si (×2)", 0.71]], "structure_Å": "Ni1 0.00 0.00 1.63; C2 -1.94 -2.58 1.89; H3 -2.96 -2.17 1.90; H4 -1.99 -3.57 2.37; C5 -1.01 -1.70 2.68; H6 -1.49 -1.12 3.49; C7 0.36 -1.81 2.68; H8 0.86 -2.55 2.05; H9 0.96 -1.41 3.50; C10 -0.22 1.12 3.33; H11 0.35 0.58 4.08; H12 -1.28 1.27 3.55; C13 0.42 1.99 2.44; H14 1.51 2.01 2.44; C15 -0.24 3.23 1.89; H16 -1.33 3.18 2.00; H17 0.11 4.12 2.45; Ni(s) 0.12 -1.32 -0.61; Si(s) -1.40 0.53 -0.16; Ni(s) 0.82 1.21 -0.32; Si(s) -1.48 -2.82 0.04; Si(s) 0.16 3.47 0.03"}, "run_times": ["a search for a fragment's poses with the learned potential PET-MAD (107 atoms): 1,981 s on 16 vCPUs (AMD EPYC).", "relaxations with a learned potential, and not DFT (107 atoms): 14 s on one shared H100.", "rev-vdW-DF2 relaxation of a slab, 6 runs (90 to 107 atoms): 40 to 479 s each on 16 vCPUs (AMD EPYC).", "rev-vdW-DF2 single point on a slab, with a search for lower electronic states, 3 runs (90 to 107 atoms): 27 to 391 s each on 16 vCPUs (AMD EPYC).", "r²SCAN+rVV10 single point on a slab, with a search for lower electronic states, 2 runs (90 to 107 atoms): 126 to 190 s each on 16 vCPUs (AMD EPYC).", "optB88-vdW single point on a slab, with a search for lower electronic states, 2 runs (90 to 107 atoms): 44 to 95 s each on 16 vCPUs (AMD EPYC).", "RPBE single point on a slab, with a search for lower electronic states, 2 runs (90 to 107 atoms): 29 to 63 s each on 16 vCPUs (AMD EPYC).", "rev-vdW-DF2 force constants of an adsorbate by finite differences in the DFT code, 3 runs (107 atoms): 729 to 1,023 s each on 16 vCPUs (AMD EPYC)."]}